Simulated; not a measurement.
{"formula": "Al2Te5", "space_group": "C2/m", "property": "self-trapping of a carrier as a small polaron", "of": {"carrier": "hole"}, "method": {"name": "r²SCAN+rVV10 supercell at one k-point, searched from several distortions in PBEsol, with the carrier's self-interaction avoided by taking its energy from an orbital of the distorted, neutral cell and its forces from a run with a twentieth of it", "program": "VASP 6.6.1, with our DFT code for the permittivities", "known_error": "In 34 cases in oxides and halides, of which only three were free holes, it agreed with measurement on whether a carrier traps itself."}, "notes": ["A starting distortion around a single atom was calculated for Te, and for no other element.", "The values leave out spin–orbit coupling.", "The remaining notes are on the crystal's structure and ground state.", "Without spin–orbit coupling, a narrow gap in r²SCAN+rVV10 of a compound of Sb, Te, Hg or Tl can be too wide as well as too narrow."], "values": {"trapping_energy_eV": 0.0}, "structure": {"cell": {"a": 13.705, "b": 4.168, "c": 9.945, "beta": 126.79}, "sites": [["Al", "4i", 0.3726, 0, 0.5972], ["Te", "2a", 0, 0, 0], ["Te", "4i", 0.182, 0, 0.607], ["Te", "4i", 0.4116, 0, 0.1242]], "relaxed_in": "r²SCAN+rVV10", "starting_structure": "a calculated one from the Materials Project"}, "ground_state": {"method": "r²SCAN+rVV10", "program": "our DFT code", "energy_above_hull_meV_per_atom": 0, "magnetic_order": "none"}, "notes_on_the_results": {"notes": ["The supercell has 49 atoms, and its images lie 9.9 Å apart. In that cell, at one mean-value k-point, away from Γ, VASP relaxed six starting distortions with PBEsol, in which none bound the hole, and then the likeliest of them with r²SCAN+rVV10. In r²SCAN+rVV10, at that k-point, the undistorted cell's highest filled orbital is 100% on Te, counting only what lies within spheres about the atoms.", "No self-trapped hole was found. From the likeliest starting structure it spread too far to count as localised in both functionals, even when the forces that it exerts on the atoms were artificially increased. So the trapping energy is given as 0. A large polaron, wider than the cell, isn't ruled out."]}, "run_times": {"this_property": ["Our DFT code, r²SCAN single point, 2 runs (7 atoms): 9 s (48 k-points) and 14 s (180 k-points) on 4 vCPUs (AMD EPYC).", "Our DFT code, r²SCAN single point with band energies, 3 runs (7 atoms, 48 k-points): from 9 s (bands at 10 k-points) to 16 s (bands at 61 k-points) on 4 vCPUs (AMD EPYC), summing to 40 s.", "Our DFT code, r²SCAN DFPT Γ-point phonons, permittivity and Born charges with their ground state (7 atoms, 81 k-points, 192-point k-mesh for the density and further k-points of its own for the field's response): 77 s on 16 vCPUs (AMD EPYC)."]}}